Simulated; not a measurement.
{"title": "Electromigration: the electrons' wind on Al as it jumps into a vacancy of Al3Ni", "method": "Plane-wave PAW DFT, at 570 eV with a Fermi–Dirac smearing of 0.1 eV and no spin–orbit coupling, in a cell of 128 sites at the cold lattice. r²SCAN relaxed this named jump's ends, from shaken starts, and its path, by a nudged elastic band of five images that also tried three routes to the side, and searched its start and top for lower electronic states. Other routes through the crystal weren't searched here. On a spline through that band, and with no further relaxation, 9 images (half of them by symmetry) gave self-consistent Hamiltonians on 4×4×4 k-points, which the program projected on s, p and d orbitals on 2×2×2. The highest energy is that of a parabola through the top three. The wind is from our own script, and not from that program. It sets each Hamiltonian into the infinite crystal, solves for the scattered waves at the Fermi level (broadened by 0.06 eV) to all orders, fills them as a current would with one relaxation time for all, and sums their work on the atom and its yielding neighbours. Between images it interpolates the Hamiltonians by a cubic, and takes more points of that wherever the force peaks. PBEsol, RPBE and LAK take the same path, scaled to each one's own volume of the crystal, and start from the same spin state. This is a jump in the bulk, whereas atoms in a thin line mostly move along its boundaries and faces. LAK's energies aren't given.", "our tests": "From cells of 64 sites to ones of 108 or 125, r²SCAN's K changed by 1 to 11% for the own atoms of Al, Cu and Mo, by 9 µΩ·cm (over half of a value near zero) for Rh's, and by 40% for Ni in NiAl. From about 100 sites to twice as many, it changed by 7% for that jump and by 4% for one of Al in CuAl2. Twice as many images changed it by 2% or less for Mn in Cu and Nb in Al3Nb, by 3 and 12 µΩ·cm (17% and nearly all, of values near zero) for Ir in IrAl and Rh in RhSi, and by 6 to 48% for Co in Cu, Rh, Ir, W and Co2Si, whose electronic state seems to switch on the way. A band of 11 images changed it by at most 5% in five crooked jumps, and twice the broadening raised Mo's by 11%. On unrelaxed jumps in PBEsol, a rough second route through the program's own linear response gave the force at the top within about 15% in Cu and Al and 35% in Mo. The single relaxation time is untested, and matters most where electrons and holes nearly cancel.", "lab check": "This method missed its lab check. Against 14 firmly measured effective charges times resistivities, nearly all in noble or simple metals, the main method had the wrong sign in 1 (sodium, whose cold cell distorted), and erred by a factor of 1.7 on average, with a wrong sign counted as tenfold. Against 14 less certain ones it had the wrong sign in 4, and the factor was 3.3. In transition metals its sign was wrong in 3 of 4. Most measurements include the direct force, and laboratories differ severalfold. We found none for Ru, Mo, Rh, Ir, W or a compound.", "host": {"formula": "Al3Ni", "structure": "space group Pnma", "space group": "Pnma (62)", "a, b and c in r²SCAN, Å": [6.581, 7.308, 4.77]}, "jump": {"sites": "from the Al site 8d to another", "length, Å": 2.72, "in units of a, b and c": [-0.34, 0.11, 0.27], "its path, in r²SCAN": "With its copies this jump leads only among a few sites, so it carries no matter by itself."}, "result": {"about": "K is the current's work over the whole jump, divided by the jump's length, the charge e and the current density. It's negative where the atom is pushed along the electrons' flow, towards the anode, and K over the metal's resistivity is the wind's part of this jump's effective charge Z*. The field's direct force isn't in it. An element's measured Z* combines all the jumps that carry it through the crystal, and a solute's also has the flow of vacancies around it.", "the wind's coefficient K, in µΩ·cm, for a current along the jump": {"r²SCAN": -116, "PBEsol": -109, "RPBE": -114, "LAK": -122}, "K with the Fermi level 0.05 eV lower and higher, in r²SCAN": [-116, -112], "direction": "As calculated, with the current along the jump, the wind pushes it along the electrons' flow in each method, and their range is 11% of their mean. K's real sign may be the opposite, since this method often had the wrong sign against the few, uncertain measurements in transition metals.", "K for other currents, over the jump's length in their direction, in r²SCAN": {"along a": -132, "along c": -101}, "the size of its mean force at 10 MA/cm², in r²SCAN, eV/µm": 0.12, "the highest energy over the start, with no current, eV": {"r²SCAN": 0.69, "PBEsol": 0.61, "RPBE": 0.59}, "rates": {"about": "The common logarithm of (kT/h) exp(−E/kT), per second, for this jump once the vacancy is there, with the highest energy as E. The prefactor is assumed, so it may be a power of ten or two off. In our tests, larger cells changed such barriers by up to 7%, or by up to about 2.5 powers of ten at 105 °C.", "105 °C": {"r²SCAN": 3.7, "PBEsol": 4.8, "RPBE": 5.0}, "400 °C": {"r²SCAN": 8.0, "PBEsol": 8.6, "RPBE": 8.7}}}, "along the path, in r²SCAN": {"the atom's progress along the jump at each image, Å": [0.19, 0.42, 0.71, 1.04, 1.36, 1.68, 2.0, 2.29, 2.53], "energy at each image, eV": [0.0, 0.09, 0.33, 0.59, 0.69, 0.59, 0.33, 0.09, 0.0], "K in each stretch between images, µΩ·cm": [-73, -112, -154, -180, -180, -154, -112, -73], "its nearest atoms in r²SCAN, Å": {"at the start": ["1 Ni at 2.39", "1 Ni at 2.42", "1 Ni at 2.54", "1 Al at 2.74", "1 Al at 2.77", "1 Al at 2.79", "1 Al at 2.81"], "at the top": ["2 Ni at 2.23"]}, "the whole defect's resistivity, µΩ·cm per at.%": {"by our script, with Ziman's formula, along the jump": {"at the start": 22.5, "at the middle image": 23.4}, "at the start, as a mean over directions": {"by that formula": 21.7, "by the program's own solver, in r²SCAN": 20.3}}}, "series": ["The electrons' wind on the host atoms in conductors for wiring"], "structures, in r²SCAN": {"crystal": {"primitive vectors, Å": [[0.0, 0.0, 4.7698], [6.5805, 0.0, 0.0], [0.0, 7.3082, 0.0]], "atoms, Å": ["Al 0.0608 1.8271 4.3688", "Al 1.1233 3.2417 1.7423", "Al 1.1233 0.4124 1.7423", "Al 2.1669 4.0666 4.1272", "Al 4.4136 3.2417 0.6427", "Al 5.4572 6.8958 3.0276", "Al 4.4136 0.4124 0.6427", "Al 5.4572 4.0666 3.0276", "Al 2.1669 6.8958 4.1272", "Al 3.3511 1.8271 2.786", "Al 6.5197 5.4812 0.4011", "Al 3.2294 5.4812 1.9838", "Ni 5.7259 1.8271 2.1173", "Ni 2.4356 1.8271 0.2676", "Ni 0.8546 5.4812 2.6526", "Ni 4.1449 5.4812 4.5022"], "supercell, in primitive vectors": [[0, -2, 0], [-2, -1, -1], [2, 1, -1]]}, "the jump's two sites, Å": [[1.1233, 3.2417, 1.7423], [-1.1233, 4.0666, 3.0276]], "the atom and its nearest at the start, from its first site": ["Al -0.184 0.023 0.059", "Ni -1.992 -1.518 0.362", "Ni -0.2 2.283 0.918", "Ni 1.292 -1.401 -1.444", "Al 1.058 0.816 2.365", "Al -1.076 -1.436 -2.12", "Al 1.014 0.828 -2.332", "Al -1.188 2.265 -1.298", "Al 0.01 -2.845 0.008", "Al 2.204 -1.401 1.023", "Al -1.009 -1.38 2.545", "Al -3.222 0.036 -0.975", "Al 2.128 2.25 0.237", "Al 3.29 0.001 -1.109", "Ni 1.331 -1.428 3.296", "Al -1.219 2.106 3.325", "Al -2.259 0.816 -3.446", "Al -2.228 3.598 1.28", "Al -3.32 -2.842 -1.106", "Ni 3.022 2.241 -2.019", "Al -2.25 -3.702 1.265"], "the atom and its nearest at the top, from its first site": ["Al -1.123 0.413 0.643", "Ni -2.082 -1.577 0.374", "Ni -0.164 2.402 0.912", "Al -1.208 2.352 -1.307", "Al -1.039 -1.527 2.593", "Al -3.318 -0.005 -1.031", "Al 1.071 0.829 2.316", "Al -1.209 2.15 3.31", "Al -1.037 -1.326 -2.025", "Al -2.237 3.626 1.274", "Al -0.009 -2.801 0.012", "Al -3.204 0.013 3.489", "Al 0.957 0.812 -2.204", "Ni -3.578 2.277 2.758", "Ni 1.331 -1.452 -1.473", "Al -4.396 -1.435 1.051", "Al 2.149 2.26 0.234", "Al -4.436 2.227 0.305", "Al 2.189 -1.402 0.98", "Ni 1.324 -1.416 3.255", "Ni -3.571 2.241 -1.969"]}, "run_times": ["r²SCAN relaxation of the perfect crystal (16 atoms): 66 s on 8 vCPUs (AMD EPYC).", "r²SCAN relaxations and nudged elastic band in the DFT code (127 atoms): 3,836 s on 16 vCPUs (Intel Xeon 6975P-C).", "r²SCAN single points along a jump, with their models in local orbitals, in the DFT code (127 atoms): 2,458 s on 32 vCPUs (Intel Xeon).", "PBEsol stresses of the perfect crystal, for its volume, in the DFT code (16 atoms): 97 s on 8 vCPUs (AMD EPYC).", "PBEsol single points along a jump, with their models in local orbitals, in the DFT code (127 atoms): 1,031 s on 32 vCPUs (AMD EPYC).", "RPBE stresses of the perfect crystal, for its volume, in the DFT code (16 atoms): 182 s on 8 vCPUs (Intel Xeon).", "RPBE single points along a jump, with their models in local orbitals, in the DFT code (127 atoms): 2,143 s on 32 vCPUs (Intel Xeon).", "LAK stresses of the perfect crystal, for its volume, in the DFT code (16 atoms): 187 s on 8 vCPUs (Intel Xeon).", "LAK single points along a jump, with their models in local orbitals, in the DFT code (127 atoms): 2,844 s on 32 vCPUs (Intel Xeon).", "r²SCAN residual resistivity in the DFT code (127 atoms): 1,092 s on 16 vCPUs (Intel Xeon 6975P-C)."]}